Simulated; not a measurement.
{"series": "Responses to fields and strains: HfO2 with 2n La on cation sites and n anion vacancies, in a cell of 32 formula units, as a (001) film at 0% strain", "what_changes": "the number n", "about": "These values are gathered from the members' own records, and the series may have further members that aren't given here. A pair of members is compared in the methods that have both. The methods disagree on it if two put it in opposite orders, each by more than any stated margin, and it's otherwise too close to tell if one is within that margin. Signs are counted likewise. A percentage is null where the mean size is within the margin. Agreement between methods doesn't show that they're right.", "quantities": [{"quantity": "the polar phase's static permittivity normal to the film", "methods_and_checks": ["DFT, for one domain at 0 K, from structures that the learned potential PET-MAD proposed. Each functional has its own relaxations. Against measurements, the static permittivity of stress-free cells in r²SCAN+rVV10 had errors of −31 to +145% (8 values) in HfO2 and its alloys and −11 to +27% (6 values) in ZrO2 and its alloys."], "members": [{"member": "n = 0 (Hf32O64)", "r²SCAN+rVV10": 21.3, "r²SCAN": 22.0, "PBEsol": 22.2, "LDA": 20.9}, {"member": "n = 1 (Hf30La2O63)", "r²SCAN+rVV10": 23.0, "r²SCAN": 23.8, "PBEsol": 24.0, "LDA": 22.6}, {"member": "n = 2 (Hf28La4O62)", "r²SCAN+rVV10": 26.5, "r²SCAN": 27.3, "PBEsol": 28.1, "LDA": 27.4}], "agreement": {"margin": 0.3, "all methods": {"on_each_member's_sign": {"agree": 3, "disagree": 0}, "on_each_pair's_order": {"agree": 3, "disagree": 0}}, "r²SCAN against r²SCAN+rVV10": {"on_each_member's_sign": {"agree": 3, "disagree": 0}, "on_each_pair's_order": {"agree": 3, "disagree": 0}, "mean_difference": 0.767, "mean_absolute_difference_as_percent_of_the_mean_size": 3.2, "mean_absolute_difference_in_changes_between_members_as_percent_of_their_mean_size": 1.9}, "PBEsol against r²SCAN+rVV10": {"on_each_member's_sign": {"agree": 3, "disagree": 0}, "on_each_pair's_order": {"agree": 3, "disagree": 0}, "mean_difference": 1.17, "mean_absolute_difference_as_percent_of_the_mean_size": 4.9, "mean_absolute_difference_in_changes_between_members_as_percent_of_their_mean_size": 13.5}, "LDA against r²SCAN+rVV10": {"on_each_member's_sign": {"agree": 3, "disagree": 0}, "on_each_pair's_order": {"agree": 3, "disagree": 0}, "mean_difference": 0.0333, "mean_absolute_difference_as_percent_of_the_mean_size": 2.4, "mean_absolute_difference_in_changes_between_members_as_percent_of_their_mean_size": 25.0}}}, {"quantity": "the polar phase's e33, in C/m²", "methods_and_checks": ["DFT, for one domain at 0 K, from structures that the learned potential PET-MAD proposed. Each functional has its own relaxations. Signs are for an axis along the polarisation, as counted from the fluorite structure. This quantity wasn't checked against measurements in HfO2 or ZrO2."], "members": [{"member": "n = 0 (Hf32O64)", "r²SCAN+rVV10": -1.4, "r²SCAN": -1.28, "PBEsol": -1.34, "LDA": -1.47}, {"member": "n = 1 (Hf30La2O63)", "r²SCAN+rVV10": -1.45, "r²SCAN": -1.35, "PBEsol": -1.39, "LDA": -1.53}, {"member": "n = 2 (Hf28La4O62)", "LDA": -0.68}]}, {"quantity": "the polar phase's d33 with its plane clamped, in pm/V", "methods_and_checks": ["DFT, for one domain at 0 K, from structures that the learned potential PET-MAD proposed. Each functional has its own relaxations. Signs are for an axis along the polarisation, as counted from the fluorite structure. This quantity wasn't checked against measurements in HfO2 or ZrO2."], "members": [{"member": "n = 0 (Hf32O64)", "r²SCAN+rVV10": -3.42, "r²SCAN": -3.11, "PBEsol": -3.42, "LDA": -3.64}, {"member": "n = 1 (Hf30La2O63)", "r²SCAN+rVV10": -3.92, "r²SCAN": -3.63, "PBEsol": -3.91, "LDA": -4.15}, {"member": "n = 2 (Hf28La4O62)", "r²SCAN": -1.84, "PBEsol": -1.85, "LDA": -1.88}]}, {"quantity": "the monoclinic phase's static permittivity normal to the film, with its long axis (when stress-free) along the film's normal and its twofold axis in the film's plane", "methods_and_checks": ["DFT, for one domain at 0 K, from structures that the learned potential PET-MAD proposed. Each functional has its own relaxations. Against measurements, the static permittivity of stress-free cells in r²SCAN+rVV10 had errors of −31 to +145% (8 values) in HfO2 and its alloys and −11 to +27% (6 values) in ZrO2 and its alloys."], "members": [{"member": "n = 0 (Hf32O64)", "r²SCAN+rVV10": 14.5, "r²SCAN": 14.9, "PBEsol": 15.2, "LDA": 14.5}, {"member": "n = 1 (Hf30La2O63)", "r²SCAN+rVV10": 15.6, "r²SCAN": 16.0, "PBEsol": 16.2, "LDA": 15.3}, {"member": "n = 2 (Hf28La4O62)", "r²SCAN+rVV10": 16.2, "r²SCAN": 16.7, "PBEsol": 16.9, "LDA": 16.0}], "agreement": {"margin": 0.2, "all methods": {"on_each_member's_sign": {"agree": 3, "disagree": 0}, "on_each_pair's_order": {"agree": 3, "disagree": 0}}, "r²SCAN against r²SCAN+rVV10": {"on_each_member's_sign": {"agree": 3, "disagree": 0}, "on_each_pair's_order": {"agree": 3, "disagree": 0}, "mean_difference": 0.433, "mean_absolute_difference_as_percent_of_the_mean_size": 2.8, "mean_absolute_difference_in_changes_between_members_as_percent_of_their_mean_size": 5.9}, "PBEsol against r²SCAN+rVV10": {"on_each_member's_sign": {"agree": 3, "disagree": 0}, "on_each_pair's_order": {"agree": 3, "disagree": 0}, "mean_difference": 0.667, "mean_absolute_difference_as_percent_of_the_mean_size": 4.3, "mean_absolute_difference_in_changes_between_members_as_percent_of_their_mean_size": 5.9}, "LDA against r²SCAN+rVV10": {"on_each_member's_sign": {"agree": 3, "disagree": 0}, "on_each_pair's_order": {"agree": 3, "disagree": 0}, "mean_difference": -0.167, "mean_absolute_difference_as_percent_of_the_mean_size": 1.1, "mean_absolute_difference_in_changes_between_members_as_percent_of_their_mean_size": 17.6}}}]}